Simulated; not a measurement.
{"formula": "Ba2ZrVS6", "space_group": "Fm-3m", "property": "relaxed structure and formation energy", "method": {"name": "r²SCAN", "program": "dft", "known_error": "On magnetic metals in our tests, it missed measured formation enthalpies by 0.08 eV per atom and volumes by 2% on average. Its competing phases and elements may have used any of our builds. Put on one zero, their energies agreed within 0.13 meV per atom in nine of ten, but about one magnetic run in fifty ended in another state."}, "notes": ["A learned potential took the relaxation's first steps, and DFT finished it. No distortion of lower symmetry was looked for, except any that an order of spins or orbitals brings, so the crystal may be unstable against one.", "The hull is built from a list of measured and predicted phases of these elements, in the same method. Most of those were relaxed by a learned potential and then loosely by DFT, which in a few left the potential's cell as it was.", "In our tests the cohesive energies of 22 transition metals missed by 0.4 eV per atom on average, and a compound carries its elements' errors in proportion.", "Our list of phases has no other structure of this formula, so none was compared.", "Without a U, r²SCAN can turn an insulating sulfide or selenide with moments into a metal, as r²SCAN did GaV₄S₈ in our tests, though most such metals had no gap in HSE06 either.", "r²SCAN can give a metal moments that are too large, or that the real one lacks, and can choose the wrong order."], "caution": "Some of these results are doubtful; see the notes after them.", "structure": {"cell": {"a": 9.768}, "sites": [["Ba", "8c", 0.25, 0.25, 0.25], ["Zr", "4a", 0, 0, 0], ["V", "4b", 0.5, 0.5, 0.5], ["S", "24e", 0.2573, 0, 0]], "relaxed_in": "r²SCAN", "before_relaxation": {"source": "a calculated one from the Alexandria database", "space_group": "Fm-3m", "cell": {"a": 9.789}, "sites": [["Ba", "8c", 0.25, 0.25, 0.25], ["Zr", "4a", 0, 0, 0], ["V", "4b", 0.5, 0.5, 0.5], ["S", "24e", 0.2582, 0, 0]]}}, "values": {"formation_energy_eV_per_atom": -1.815, "energy_above_hull_meV_per_atom": 93, "cohesive_energy_eV_per_atom": 5.03, "band_gap_eV": 0.0, "states_at_fermi_level_per_eV_per_atom": 0.28, "unenhanced_sommerfeld_coefficient_mJ_per_K2_per_mol_of_atoms": 0.65, "density_g_per_cm3": 4.34, "volume_Å3_per_atom": 23.3, "magnetic_order": "ferromagnetic", "kind_of_order_is_decided_in_this_method": true, "net_moment_μB_per_formula_unit": 1.04, "dimensions_of_bonding": 3, "is_polar": false, "nearest_neighbours_Å": {"V–S": 2.37, "Zr–S": 2.51, "Ba–S": 3.45}, "neighbours": {"Ba": "12 S at 3.45 Å [BaS₁₂ cuboctahedron]", "Zr": "6 S at 2.51 Å [ZrS₆ octahedron]", "V": "6 S at 2.37 Å [VS₆ octahedron]", "S": "1 V at 2.37 Å, 1 Zr at 2.51 Å (V–S–Zr 180°) and 4 Ba at 3.45 Å"}, "lowest_mixture_of_other_formulas": [{"formula": "BaZrS3", "space_group": "Pnma", "share_of_atoms": 0.5, "formation_energy_eV_per_atom": -2.139, "structure_is_from": "the Materials Project"}, {"formula": "Ba3V2S7", "space_group": "P6_3", "share_of_atoms": 0.24, "formation_energy_eV_per_atom": -1.826, "structure_is_by_analogy": true}, {"formula": "Ba3V2S8", "space_group": "R-3m", "share_of_atoms": 0.173, "formation_energy_eV_per_atom": -1.705, "structure_is_from": "OQMD"}, {"formula": "V5S8", "space_group": "C2/m", "share_of_atoms": 0.087, "formation_energy_eV_per_atom": -1.2, "structure_is_from": "the Materials Project"}], "energy_above_that_mixture_meV_per_atom": 93}, "notes_on_the_results": {"notes": ["The states at the Fermi level are averaged over about 0.1 eV. Its bands overlap so little that this average may be what gives it most of them, so they and the Sommerfeld coefficient are only rough.", "Through its 12 S, Ba shares faces with 6 Ba, 4 Zr and 4 V, and corners with 12 Ba. Through its 6 S, Zr shares faces with 8 Ba, and corners with 6 V. Through its 6 S, V shares faces with 8 Ba, and corners with 6 Zr.", "The formation energy is relative to bcc Ba, ω-Zr (lower in r²SCAN than its usual form), bcc V and orthorhombic S₈.", "A distortion to a lower symmetry shifts atoms by up to 0.01 Å, which is averaged out in the structure that is given.", "It has no gap, as the valence and conduction bands overlap, by at least 0.19 eV."]}, "run_times": {"relaxation_and_ground_state": ["The learned potential PET-OMat, first guess at the structure, which DFT may not use (10 atoms): 9 s on 4 vCPUs (AMD EPYC).", "r²SCAN single point, 11 runs (10 atoms): from 7 s (6×6×6 k-mesh, light settings) to 23 s (6×6×6 k-mesh, spin-polarised, light settings) on 4 vCPUs (AMD EPYC), summing to 2.5 min.", "r²SCAN single point, 8 runs (spin-polarised): from 11 s (20 atoms, 108 k-points, light settings) to 55 s (40 atoms, 128 k-points) on 16 vCPUs (AMD EPYC), summing to 4.2 min.", "r²SCAN relaxation, 3 runs (10 atoms, spin-polarised): from 12 s (6×6×6 k-mesh, 5 steps) to 22 s (243 k-points, 6 steps) on 16 vCPUs (AMD EPYC), summing to 48 s.", "r²SCAN single point (10 atoms, 5×5×5 k-mesh, spin-polarised, light settings): 9 s on 4 vCPUs (AMD EPYC).", "r²SCAN single point with band energies, 4 runs (10 atoms, 7×7×7 k-mesh, spin-polarised): from 12 s (bands at 7 k-points) to 27 s (bands at 361 k-points) on 16 vCPUs (AMD EPYC), summing to 71 s.", "Together these used 1.8 vCPU-hours."]}}